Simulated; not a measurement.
{"formula": "FeRhAs", "space_group": "P2_1/m", "property": "magnetic ground state among collinear orders", "method": {"name": "r²SCAN", "program": "dft", "known_error": "On metals of V to Ni other than oxides and halides in our tests, it told rightly whether a magnet has a net moment or is an antiferromagnet in 82 of 96, made strong magnets' net moments 14% too large on average, and gave moments to 13 of 22 that have no magnetic order. Its competing phases and elements may have used any of our builds. Put on one zero, their energies agreed within 0.13 meV per atom in nine of ten, but about one magnetic run in fifty ended in another state."}, "notes": ["The moments are spins alone, and a site's is that within a sphere whose radius is about 0.4 of its atom's shortest bond.", "r²SCAN puts the magnetic metals Cr, Fe and Co too low in energy beside many of their compounds, so one that has been made can seem unstable, most of all where that element is among its competing phases.", "Plain r²SCAN's moments in the antiferromagnetic metals that we tested were about right where the measured ones are large, but 1 to 2 μB too high where those are about 2 μB or less. Plain r²SCAN also gives moments, small or large, to many metals that have no magnetic order.", "In square sheets of Fe in tetrahedra, r²SCAN gives moments that are too large, and often a gap. Real crystals with such sheets are mostly metals, with smaller moments or, as in FeSe and LiFeAs, no magnetic order."], "caution": "Some of these results are doubtful; see the notes after them.", "values": {"magnetic_order": "antiferromagnetic", "kind_of_order_is_decided_in_this_method": true, "net_moment_μB_per_formula_unit": 0.0, "site_moments_μB": {"Fe": [2.62, -2.62], "Rh": [0.03, -0.03]}, "list_of_orders": [{"order": "spins opposed in none of the Fe–Fe pairs at 2.54 Å and half at 6.39 Å", "energy_meV_per_magnetic_atom": -7.1}, {"order": "spins opposed in none of the Fe–Fe pairs at 2.54 Å and all at 6.39 Å", "energy_meV_per_magnetic_atom": -6.9}, {"order": "parallel spins", "energy_meV_per_magnetic_atom": 0}, {"order": "the ground state's order (spins opposed in half of the Fe–Fe pairs at 2.54 Å and none at 6.39 Å)", "energy_meV_per_magnetic_atom": 21}, {"order": "spins opposed in all of the Fe–Fe pairs at 2.54 Å and all at 6.39 Å", "energy_meV_per_magnetic_atom": 227}]}, "structure": {"cell": {"a": 3.625, "b": 3.555, "c": 6.409, "beta": 92.28}, "sites": [["Fe", "2e", 0.2228, 0.25, 0.0085], ["Rh", "2e", 0.7591, 0.25, 0.6371], ["As", "2e", 0.7349, 0.25, 0.2644]], "relaxed_in": "r²SCAN", "starting_structure": "a guess, made by putting other elements into another crystal's structure, and relaxing or resizing it with learned potentials"}, "ground_state": {"method": "r²SCAN", "program": "dft", "energy_above_hull_meV_per_atom": 141}, "notes_on_the_results": {"notes": ["By their coarse meshes of k-points, the list's energies can be several meV off.", "The crystal's relaxation began in space group P4/nmm with 6 atoms in the primitive cell, and didn't keep that symmetry.", "Learned potentials relaxed some other structures of this formula and put them higher, and DFT didn't calculate them, so one may still be lower.", "Spins are parallel out to 2.40 Å, and opposed in all of the Fe–Fe pairs at 2.69 Å and in none at 3.56 Å. The spins form (100) layers 1.6 to 2.0 Å apart, two up and two down.", "This is the lowest state found from 11 collinear starts. The list's distances and energies, per Fe, are from rougher runs with fewer k-points, on the structure relaxed from parallel spins. With the two compared states relaxed and with the full k-points, this state lies 65 meV per Fe below parallel spins. The order that is lowest in the list has no final run to set against this one, so the pattern of the opposed spins is in doubt. The list leaves out further states, from +29 up.", "This order ends lower than in the list, after a relaxation that strains the crystal by up to 2.7% and shifts atoms by up to 0.11 Å."]}}